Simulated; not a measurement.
{"formula": "Sc2NiAg", "space_group": "Fm-3m", "property": "relaxed structure and formation energy", "method": {"name": "r²SCAN", "program": "dft", "known_error": "On alloys and other crystals with few anions or none in our tests, it missed measured formation enthalpies by 0.05 eV per atom and volumes by 1.5% on average. Its competing phases and elements may have used any of our builds. Put on one zero, their energies agreed within 0.13 meV per atom in nine of ten, but about one magnetic run in fifty ended in another state."}, "notes": ["A learned potential took the relaxation's first steps, and DFT finished it. No distortion of lower symmetry was looked for, except any that an order of spins or orbitals brings, so the crystal may be unstable against one.", "The hull is built from a list of measured and predicted phases of these elements, in the same method. Most of those were relaxed by a learned potential and then loosely by DFT, which in a few left the potential's cell as it was.", "In our tests the cohesive energies of 22 transition metals missed by 0.4 eV per atom on average, and a compound carries its elements' errors in proportion.", "The states at the Fermi level are averaged over about 0.1 eV.", "The formation energy is relative to hcp Sc (ferromagnetic in r²SCAN, unlike the real metal; the moments lower that metal by about 40 meV per Sc atom), ferromagnetic fcc Ni and fcc Ag."], "structure": {"cell": {"a": 6.577}, "sites": [["Sc", "8c", 0.25, 0.25, 0.25], ["Ni", "4a", 0, 0, 0], ["Ag", "4b", 0.5, 0.5, 0.5]], "relaxed_in": "r²SCAN", "before_relaxation": {"source": "a calculated one from the Alexandria database", "space_group": "Fm-3m", "cell": {"a": 6.624}, "sites": [["Sc", "8c", 0.25, 0.25, 0.25], ["Ni", "4a", 0, 0, 0], ["Ag", "4b", 0.5, 0.5, 0.5]]}}, "values": {"formation_energy_eV_per_atom": -0.309, "energy_above_hull_meV_per_atom": 58, "cohesive_energy_eV_per_atom": 4.2, "band_gap_eV": 0.0, "states_at_fermi_level_per_eV_per_atom": 0.74, "unenhanced_sommerfeld_coefficient_mJ_per_K2_per_mol_of_atoms": 1.74, "density_g_per_cm3": 5.99, "volume_Å3_per_atom": 17.78, "magnetic_order": "none", "dimensions_of_bonding": 3, "is_polar": false, "nearest_neighbours_Å": {"Sc–Ag": 2.85, "Sc–Ni": 2.85}, "neighbours": {"Sc": "4 Ag at 2.85 Å, 4 Ni at 2.85 Å and 6 Sc at 3.29 Å", "Ni": "8 Sc at 2.85 Å and 6 Ag at 3.29 Å", "Ag": "8 Sc at 2.85 Å and 6 Ni at 3.29 Å"}, "lowest_mixture_of_other_formulas": [{"formula": "Sc3Ni2Ag", "space_group": "P4/mmm", "share_of_atoms": 0.75, "formation_energy_eV_per_atom": -0.401, "structure_is_by_analogy": true}, {"formula": "ScAg", "space_group": "Pm-3m", "share_of_atoms": 0.25, "formation_energy_eV_per_atom": -0.266, "structure_is_from": "the Materials Project"}], "energy_above_that_mixture_meV_per_atom": 58}, "notes_on_the_results": {"notes": ["Another structure of this formula, one from Alexandria in space group P4/mmm, lies 55 meV per atom below the crystal. That structure has a formation energy of −0.365 eV per atom and 17.7 Å³ per atom, and is listed with 4 atoms in its primitive cell. On its own mesh of k-points, that structure's gap is zero in r²SCAN.", "No lower state came from starting with parallel or opposed spins."]}, "run_times": {"relaxation_and_ground_state": ["The learned potential PET-OMat, first guess at the structure, which DFT may not use (4 atoms): 10 s on 4 vCPUs (Intel Xeon).", "r²SCAN single point, 8 runs: from 4 s (4 atoms, 432 k-points, light settings) to 21 s (8 atoms, 256 k-points, spin-polarised, light settings) on 4 vCPUs (Intel Xeon), summing to 77 s.", "r²SCAN relaxation, 2 runs (4 atoms, 4 steps): 10 s (8×8×8 k-mesh) and 13 s (14×14×14 k-mesh) on 4 vCPUs (Intel Xeon).", "r²SCAN single point with band energies (4 atoms, 9×9×9 k-mesh, bands at 108 k-points): 9 s on 4 vCPUs (Intel Xeon).", "Together these used 7.9 vCPU-minutes."]}}